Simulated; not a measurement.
{"material": "Hf₂Cu on SiGe(001)", "family": "metallic compounds on silicon and germanium", "design": {"semiconductor": "SiGe", "face": "(001)", "contact": "Hf2Cu"}, "name": "Hf₂Cu on SiGe(001)", "semiconductor": "SiGe", "semiconductor_face": "(001)", "contact": "Hf2Cu", "contact_structure": "relaxed from COD 1524980", "contact_space_group": "I4/mmm", "spin": "none, so any magnetic order is left out", "terminating_element": null, "segregated_element": null, "method": "Periodic cells of alternating semiconductor and contact, each with two interfaces and its own orientation of the contact, which takes the strain. The learned potential PET-MAD chose each cell's endings and arrangement. Our DFT code then relaxed all but the semiconductor's middle in r²SCAN (PAW, 480 eV). A barrier joins r²SCAN's Fermi level to the bulk's HSE06 band edges through the electrostatic potential in that middle, with spin–orbit coupling in the valence edge. It and the interface energy are means of the cell's two interfaces. The interface energy is against the bulk semiconductor and the strained contact, whose strain energy is the learned potential's, at the chemical potentials given, which are in the middle of any range that is left free, and against the pure element for any added atoms. That with no reservoir has each cell at the potentials that favour it least, of those that the two crystals allow. A relaxation has settled once its forces are under 0.12 eV/Å and the next step promises under 0.03 eV, or once they are under 0.35 eV/Å and two steps have gained under 0.03 eV.", "check_against_measurements": {"summary": "This method failed its comparison with measurements on such contacts. Against published barriers of 12 compound contacts on Si and Ge, half of them sputtered nitrides and most with one reading, it was 0.30 eV off (root mean square). The difference between two contacts was 0.36 eV off, which is worse than the 0.26 eV of predicting none, and had the right sign in only 7 of 18 pairs that differ by 0.2 eV or more. Three of the nitrides, including the worst miss, had an amorphous layer at the interface, which the calculation lacks, but it fails without them too. SiGe and interface energies are unchecked. So these values are this method's, and aren't known to be a real contact's.", "properties": {}}, "notes": ["every interface is clean and at 0 K; the search lets the outer 3 to 4 Å of each crystal mix, which for a reactive metal can take up most or all of the contact, as that may be only 11 Å thick", "the search is short and can miss the lowest arrangement, and the barriers have no image lowering or band bending", "the k-mesh is shifted to leave out the zone's centre, so states at a band's very edge aren't sampled; a negative barrier means that the Fermi level lies in the band, and its size is rough", "VASP supplied the band edges' small steps from the k-mesh to the true extrema, and the spin–orbit shift", "SiGe is an ordered crystal, which stands for the alloy with equal parts"], "caution": "Some of these results are doubtful; see the notes after them.", "electron_barrier_eV": 0.76, "hole_barrier_eV": 0.27, "hse06_band_gap_eV": 1.03, "interface_energy_J_per_m2": -0.29, "interface_energy_with_no_reservoir_J_per_m2": -0.08, "values_are": "means over the cells", "cells_without_a_result": 0, "barrier_standard_error_eV": 0.19, "barrier_standard_error_is": "from the difference between a cell's two interfaces", "chemical_potentials_against_the_elements_eV": {"Si": 0.01, "Ge": 0.01, "Hf": -0.11, "Cu": -0.24}, "cells": [{"contact_face": "(001)", "contact_strains_percent": [-1.9, -1.9], "area_angstrom2": 76.9, "formula": "Cu16Ge40Hf48Si42", "electron_barrier_eV": 0.76, "hole_barrier_eV": 0.27, "interface_energy_J_per_m2": -0.29, "rough_electron_barriers_at_the_semiconductors_upper_and_lower_faces_from_the_field_in_its_middle_eV": [0.57, 0.95], "depth_of_the_deepest_atom_whose_bonding_differs_from_the_bulks_angstrom": 3.8, "k_mesh": [4, 4, 1], "largest_force_eV_per_angstrom": 0.054, "relaxation_settled": true, "thickest_mixed_layer_angstrom": 4.2, "contact_atoms": 64, "contact_atoms_over_3.6_angstrom_from_the_semiconductors": 27, "structure_from_the_learned_potential": {"lattice_angstrom": [[3.921, 7.841, 0.0], [-7.841, 3.921, 0.0], [0.781, 0.498, 37.434]], "species": ["Hf", "Hf", "Hf", "Hf", "Hf", "Hf", "Hf", "Hf", "Si", "Si", "Si", "Hf", "Hf", "Hf", "Hf", "Hf", "Si", "Hf", "Hf", "Ge", "Ge", "Ge", "Si", "Ge", "Hf", "Ge", "Hf", "Si", "Si", "Si", "Si", "Ge", "Ge", "Ge", "Ge", "Ge", "Si", "Si", "Si", "Si", "Si", "Ge", "Ge", "Ge", "Ge", "Ge", "Si", "Si", "Si", "Si", "Si", "Ge", "Ge", "Ge", "Ge", "Ge", "Si", "Si", "Si", "Si", "Si", "Ge", "Ge", "Ge", "Ge", "Ge", "Si", "Si", "Si", "Si", "Si", "Ge", "Ge", "Ge", "Ge", "Ge", "Si", "Si", "Si", "Si", "Si", "Ge", "Ge", "Ge", "Ge", "Ge", "Si", "Si", "Si", "Si", "Si", "Hf", "Ge", "Ge", "Ge", "Ge", "Ge", "Si", "Hf", "Hf", "Hf", "Hf", "Hf", "Hf", "Si", "Si", "Hf", "Hf", "Hf", "Hf", "Hf", "Hf", "Hf", "Hf", "Cu", "Cu", "Cu", "Cu", "Cu", "Cu", "Cu", "Cu", "Hf", "Hf", "Hf", "Hf", "Hf", "Hf", "Hf", "Hf", "Hf", "Hf", "Hf", "Hf", "Hf", "Hf", "Hf", "Hf", "Cu", "Cu", "Cu", "Cu", "Cu", "Cu", "Cu", "Cu"], "cartesian_positions_angstrom": [[-3.726, 3.248, -15.719], [-2.807, 10.012, -15.203], [1.157, 8.037, -15.31], [2.215, 5.289, -15.249], [0.299, 1.39, -14.978], [-0.724, 4.352, -15.185], [-4.65, 6.314, -15.091], [-1.774, 7.182, -14.812], [-5.401, 4.011, -13.876], [-2.002, 2.323, -13.979], [1.241, 3.527, -13.467], [-2.918, 4.825, -12.945], [-0.437, 9.42, -12.906], [3.142, 7.608, -12.8], [0.508, 6.089, -12.832], [-4.109, 8.329, -12.603], [-1.766, 7.189, -12.086], [-5.942, 5.43, -11.783], [-0.944, 2.777, -11.684], [1.06, 8.256, -10.918], [-2.543, 10.379, -11.32], [-3.737, 6.416, -10.547], [1.396, 4.055, -11.034], [-0.971, 5.254, -10.662], [-4.049, 3.427, -10.203], [-0.141, 0.742, -10.054], [2.716, 6.048, -9.856], [-2.018, 2.053, -9.037], [-5.885, 5.676, -9.043], [-2.406, 9.842, -8.932], [-2.178, 5.926, -8.782], [-5.843, 7.923, -7.919], [-2.001, 3.927, -7.503], [-1.955, 7.932, -7.558], [1.966, 7.759, -7.756], [-5.853, 3.863, -7.512], [0.058, 7.847, -6.267], [-3.926, 3.904, -6.146], [-4.0, 7.834, -6.284], [-0.063, 0.014, -6.238], [0.111, 3.932, -6.316], [-3.921, 1.96, -4.852], [-3.921, 5.881, -4.852], [-3.921, 9.802, -4.852], [0.0, 1.96, -4.852], [0.0, 5.881, -4.852], [1.96, 5.881, -3.465], [-1.96, 1.96, -3.465], [-1.96, 5.881, -3.465], [-1.96, 9.802, -3.465], [-5.881, 5.881, -3.465], [1.96, 7.841, -2.079], [-1.96, 3.921, -2.079], [-1.96, 7.841, -2.079], [-5.881, 3.921, -2.079], [1.96, 3.921, -2.079], [-3.921, 7.841, -0.693], [0.0, 0.0, -0.693], [0.0, 3.921, -0.693], [0.0, 7.841, -0.693], [-3.921, 3.921, -0.693], [-3.921, 9.802, 0.693], [0.0, 1.96, 0.693], [0.0, 5.881, 0.693], [-3.921, 1.96, 0.693], [-3.921, 5.881, 0.693], [-1.96, 5.881, 2.079], [-1.96, 9.802, 2.079], [-5.881, 5.881, 2.079], [1.96, 5.881, 2.079], [-1.96, 1.96, 2.079], [-1.96, 7.841, 3.465], [-5.881, 3.921, 3.465], [1.96, 3.921, 3.465], [1.96, 7.841, 3.465], [-1.96, 3.921, 3.465], [0.0, 3.921, 4.852], [0.0, 7.841, 4.852], [-3.921, 3.921, 4.852], [-3.921, 7.841, 4.852], [0.0, 0.0, 4.852], [-0.194, 5.812, 6.268], [-3.935, 1.954, 6.304], [-3.722, 5.961, 6.32], [-3.78, 9.8, 6.158], [0.022, 1.959, 6.207], [1.964, 5.659, 7.196], [-5.819, 5.949, 7.544], [-1.882, 1.923, 7.658], [-1.983, 9.576, 7.764], [-1.391, 5.327, 8.521], [-3.226, 7.173, 8.892], [1.993, 7.541, 8.531], [-5.432, 3.999, 8.806], [1.907, 4.056, 8.894], [-0.534, 7.573, 9.376], [-1.06, 2.961, 9.718], [4.029, 7.64, 10.023], [-6.458, 5.941, 10.662], [0.008, 5.154, 10.929], [-3.265, 4.17, 10.752], [-1.779, 9.904, 10.642], [1.56, 8.622, 10.94], [3.022, 5.387, 10.954], [-3.948, 6.69, 11.529], [-0.842, 7.632, 11.876], [-0.987, 2.84, 12.764], [4.022, 7.713, 12.803], [1.898, 3.745, 13.206], [-4.941, 4.793, 13.254], [-1.994, 5.642, 13.215], [1.161, 6.687, 13.338], [-3.914, 1.979, 13.195], [-2.944, 8.653, 13.198], [-2.097, 10.628, 14.861], [-1.016, 7.688, 14.878], [2.13, 8.828, 14.727], [3.122, 5.745, 14.876], [-3.855, 6.809, 14.955], [-2.75, 3.716, 14.894], [-0.095, 4.629, 14.848], [0.804, 1.79, 14.808], [0.03, 9.643, 16.56], [1.032, 6.702, 16.621], [3.905, 7.686, 16.621], [-2.935, 8.703, 16.696], [-1.93, 5.733, 16.612], [-0.95, 2.78, 16.627], [1.983, 3.809, 16.62], [-4.885, 4.748, 16.546], [-1.898, 10.667, 18.8], [-0.952, 7.69, 18.689], [1.971, 8.708, 18.812], [2.954, 5.757, 18.888], [-3.9, 6.669, 18.798], [-2.93, 3.769, 18.686], [-0.007, 4.741, 18.811], [1.02, 1.813, 18.705], [4.082, 7.893, 20.567], [-2.78, 8.568, 20.496], [-0.149, 9.395, 20.568], [0.786, 6.768, 20.499], [1.932, 3.635, 20.548], [-5.082, 4.882, 20.577], [-1.853, 5.974, 20.573], [-0.713, 2.702, 20.56]]}, "structure_relaxed_in_r2scan": {"lattice_angstrom": [[3.921, 7.841, 0.0], [-7.841, 3.921, 0.0], [0.623, 0.604, 37.551]], "species": ["Hf", "Hf", "Hf", "Hf", "Hf", "Hf", "Hf", "Hf", "Si", "Si", "Si", "Hf", "Hf", "Hf", "Hf", "Hf", "Si", "Hf", "Hf", "Ge", "Ge", "Ge", "Si", "Ge", "Hf", "Ge", "Hf", "Si", "Si", "Si", "Si", "Ge", "Ge", "Ge", "Ge", "Ge", "Si", "Si", "Si", "Si", "Si", "Ge", "Ge", "Ge", "Ge", "Ge", "Si", "Si", "Si", "Si", "Si", "Ge", "Ge", "Ge", "Ge", "Ge", "Si", "Si", "Si", "Si", "Si", "Ge", "Ge", "Ge", "Ge", "Ge", "Si", "Si", "Si", "Si", "Si", "Ge", "Ge", "Ge", "Ge", "Ge", "Si", "Si", "Si", "Si", "Si", "Ge", "Ge", "Ge", "Ge", "Ge", "Si", "Si", "Si", "Si", "Si", "Hf", "Ge", "Ge", "Ge", "Ge", "Ge", "Si", "Hf", "Hf", "Hf", "Hf", "Hf", "Hf", "Si", "Si", "Hf", "Hf", "Hf", "Hf", "Hf", "Hf", "Hf", "Hf", "Cu", "Cu", "Cu", "Cu", "Cu", "Cu", "Cu", "Cu", "Hf", "Hf", "Hf", "Hf", "Hf", "Hf", "Hf", "Hf", "Hf", "Hf", "Hf", "Hf", "Hf", "Hf", "Hf", "Hf", "Cu", "Cu", "Cu", "Cu", "Cu", "Cu", "Cu", "Cu"], "cartesian_positions_angstrom": [[-3.769, 3.293, -15.705], [-2.819, 10.008, -15.172], [1.134, 8.037, -15.313], [2.223, 5.303, -15.165], [0.293, 1.396, -15.005], [-0.712, 4.36, -15.193], [-4.696, 6.322, -15.061], [-1.807, 7.167, -14.869], [-5.43, 4.011, -13.83], [-2.02, 2.345, -14.019], [1.189, 3.509, -13.446], [-2.941, 4.816, -12.937], [-0.439, 9.391, -12.921], [3.197, 7.563, -12.799], [0.488, 6.08, -12.829], [-4.124, 8.293, -12.598], [-1.769, 7.188, -12.138], [-5.951, 5.444, -11.748], [-0.989, 2.728, -11.693], [1.061, 8.2, -10.971], [-2.49, 10.314, -11.289], [-3.73, 6.378, -10.534], [1.341, 4.085, -11.019], [-1.024, 5.176, -10.697], [-4.033, 3.421, -10.159], [-0.14, 0.723, -10.062], [2.69, 6.042, -9.787], [-2.03, 2.011, -9.008], [-5.898, 5.707, -9.038], [-2.529, 9.844, -8.876], [-2.126, 5.933, -8.791], [-5.85, 7.921, -7.887], [-2.014, 3.933, -7.518], [-1.935, 7.935, -7.562], [1.958, 7.751, -7.728], [-5.847, 3.876, -7.522], [0.056, 7.852, -6.246], [-3.924, 3.902, -6.146], [-3.979, 7.826, -6.273], [-0.054, 0.019, -6.232], [0.096, 3.927, -6.306], [-3.921, 1.96, -4.852], [-3.921, 5.881, -4.852], [-3.921, 9.802, -4.852], [0.0, 1.96, -4.852], [0.0, 5.881, -4.852], [1.96, 5.881, -3.465], [-1.96, 1.96, -3.465], [-1.96, 5.881, -3.465], [-1.96, 9.802, -3.465], [-5.881, 5.881, -3.465], [1.96, 7.841, -2.079], [-1.96, 3.921, -2.079], [-1.96, 7.841, -2.079], [-5.881, 3.921, -2.079], [1.96, 3.921, -2.079], [-3.921, 7.841, -0.693], [0.0, 0.0, -0.693], [0.0, 3.921, -0.693], [0.0, 7.841, -0.693], [-3.921, 3.921, -0.693], [-3.921, 9.802, 0.693], [0.0, 1.96, 0.693], [0.0, 5.881, 0.693], [-3.921, 1.96, 0.693], [-3.921, 5.881, 0.693], [-1.96, 5.881, 2.079], [-1.96, 9.802, 2.079], [-5.881, 5.881, 2.079], [1.96, 5.881, 2.079], [-1.96, 1.96, 2.079], [-1.96, 7.841, 3.465], [-5.881, 3.921, 3.465], [1.96, 3.921, 3.465], [1.96, 7.841, 3.465], [-1.96, 3.921, 3.465], [0.0, 3.921, 4.852], [0.0, 7.841, 4.852], [-3.921, 3.921, 4.852], [-3.921, 7.841, 4.852], [0.0, 0.0, 4.852], [-0.192, 5.834, 6.242], [-3.959, 1.982, 6.319], [-3.819, 5.888, 6.27], [-3.837, 9.792, 6.206], [0.026, 1.982, 6.175], [1.908, 5.744, 7.301], [-5.859, 6.039, 7.52], [-1.87, 2.017, 7.595], [-1.999, 9.742, 7.848], [-1.989, 5.72, 7.934], [-2.888, 7.504, 9.646], [2.062, 7.69, 8.542], [-5.615, 4.137, 8.856], [2.173, 4.085, 8.909], [-0.327, 8.069, 9.321], [-1.167, 3.105, 9.64], [3.864, 7.839, 10.158], [-6.558, 6.122, 10.718], [-0.174, 5.333, 10.779], [-3.316, 4.362, 10.768], [-1.869, 10.337, 10.911], [1.543, 8.859, 11.082], [2.842, 5.548, 11.058], [-4.227, 6.803, 11.801], [-0.99, 7.876, 11.709], [-1.138, 3.049, 12.844], [3.838, 7.873, 12.906], [1.65, 3.921, 13.302], [-5.091, 4.791, 13.26], [-2.08, 5.863, 13.113], [0.899, 6.849, 13.26], [-3.996, 2.032, 13.311], [-3.045, 8.786, 13.21], [-2.26, 10.758, 14.949], [-1.15, 7.789, 14.972], [2.01, 8.854, 14.799], [2.917, 5.952, 14.84], [-4.07, 6.848, 14.924], [-2.958, 3.975, 14.934], [-0.266, 4.879, 14.968], [0.719, 1.886, 14.913], [-0.15, 9.779, 16.634], [0.867, 6.849, 16.697], [3.747, 7.795, 16.718], [-3.125, 8.81, 16.756], [-2.13, 5.896, 16.694], [-1.13, 2.908, 16.632], [1.831, 3.939, 16.683], [-5.065, 4.889, 16.64], [-2.063, 10.792, 18.855], [-1.118, 7.835, 18.786], [1.799, 8.859, 18.851], [2.775, 5.881, 18.957], [-4.086, 6.798, 18.882], [-3.098, 3.893, 18.754], [-0.186, 4.854, 18.834], [0.823, 1.958, 18.774], [3.895, 7.956, 20.635], [-2.987, 8.715, 20.578], [-0.304, 9.54, 20.678], [0.656, 6.869, 20.556], [1.769, 3.805, 20.632], [-5.249, 4.983, 20.628], [-2.029, 6.061, 20.633], [-0.921, 2.84, 20.678]]}}], "notes_on_the_results": {"notes": ["at hole barriers under 0.13 eV the Fermi level is inside r²SCAN's own valence band, whose holes may hold the barrier up", "in its cell the two crystals have mixed, so the interface isn't abrupt: the barrier there is that of the mixed layer found, and not of the contact's own crystal and face, and the interface energy includes the heat of that reaction, as far as this thin cell and short search let it go", "the search could add or remove atoms at the chemical potentials given, as if from a reservoir, and the interface energy includes what that gained; had the two crystals been their only source, with pure elements left over, the same cells would give −0.08 J/m², or less if those elements reacted in turn"]}, "run_times": ["structure search with the learned potential PET-MAD (146 atoms): 1,030 s on 16 vCPUs (AMD EPYC).", "r²SCAN relaxation in our DFT code (146 atoms): 697 s on 16 vCPUs (AMD EPYC).", "r²SCAN single point in our DFT code (146 atoms): 3,053 s on 16 vCPUs (AMD EPYC)."]}